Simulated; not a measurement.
{"formula": "Tl2TiTeO6", "space_group": "R3", "property": "one free layer's structure and bands, and the energy to peel it off the crystal", "method": {"name": "r²SCAN+rVV10, with HSE06 for the gap that is marked so", "program": "dft", "known_error": "In our tests its exfoliation energies lay within the wide scatter of measurements for three crystals and 35% under the one measurement for a fourth, the gaps of 11 monolayers were on average a fifth narrower than tunnelling spectra give on a substrate (which itself narrows them), and the ionisation energies of three dichalcogenides were within 0.15 eV of the usual values on a substrate, so that with the narrow gaps their affinities came out 0.4 to 0.6 eV too large, while wide-gap BN's ionisation energy was 1.5 eV too small. Those tests were all without HSE06."}, "notes": ["The layer's other figures leave out spin–orbit coupling.", "The layer was relaxed with about 14 Å of vacuum between its images, keeping its symmetry, and wasn't tested for distortions or unstable vibrations. Its cell is converged to about 0.3% by its stress, with any steps made between relaxations in fixed cells.", "The space group and the ground state are the bulk crystal's, as are the sizes of the errors in the later notes, though their warnings about the method hold for the layer too.", "The remaining notes are on the crystal's structure and ground state.", "The gap in r²SCAN+rVV10 is typically 20 to 30% too narrow, by our tests."], "caution": "Some of these results are doubtful; see the notes after them.", "structure": {"free_layer": {"layer_group_in_its_standard_setting": "p312", "cell": {"a": 5.204, "b": 5.204, "gamma": 120.0}, "columns": ["element", "x", "y", "height_Å"], "atoms": [["Tl", 0.0, 0.0, -2.617], ["Tl", 0.0, 0.0, 2.617], ["Ti", 0.3333, 0.6667, 0.0], ["Te", 0.6667, 0.3333, 0.0], ["O", 0.3866, 0.0055, -1.083], ["O", 0.6189, 0.6134, -1.083], ["O", 0.9945, 0.3811, -1.083], ["O", 0.3866, 0.3811, 1.083], ["O", 0.6189, 0.0055, 1.083], ["O", 0.9945, 0.6134, 1.083]], "relaxed_in": "r²SCAN+rVV10"}, "bulk_crystal": {"cell": {"a": 5.227, "c": 21.043}, "sites": [["Tl", "3a", 0, 0, 0], ["Tl", "3a", 0, 0, 0.2477], ["Ti", "3a", 0, 0, 0.4573], ["Te", "3a", 0, 0, 0.7906], ["O", "9b", 0.0561, 0.3387, 0.4058], ["O", "9b", 0.0559, 0.7171, 0.5088]], "relaxed_in": "r²SCAN+rVV10", "starting_structure": "a calculated one, made by putting other elements into a structure from the Materials Project or the Crystallography Open Database and relaxing it with the learned potential PET-OMat"}}, "values": {"exfoliation_energy_meV_per_Å2": 16.9, "exfoliation_energy_meV_per_atom": 40, "layer_band_gap_eV": 2.46, "layer_gap_is_direct": true, "layer_valence_top_at": "Γ", "layer_conduction_bottom_at": "Γ", "layer_band_gap_hse06_eV": 3.33, "layer_band_gap_with_spin_orbit_eV": 2.44, "layer_ionisation_energy_eV": 5.9, "layer_electron_affinity_eV": 3.45, "layer_magnetic_order": "none", "layer_thickness_between_outermost_nuclei_Å": 5.23, "layer_strain_when_freed_percent": -0.4, "layer_spacing_in_the_crystal_Å": 7.01, "shortest_contact_between_layers_Å": 3.52}, "ground_state": {"method": "r²SCAN+rVV10", "program": "dft", "energy_above_hull_meV_per_atom": 0, "magnetic_order": "none"}, "notes_on_the_results": {"notes": ["Where the edges lie is less sure than the gap, since other valleys may come close.", "In HSE06, by the DFT code, at the same positions and without spin–orbit coupling, the layer's gap is 3.33 eV, direct or nearly so. The crystal's gap in HSE06 is 2.08 eV.", "In the DFT code's r²SCAN+rVV10, the layer's gap is 2.44 eV with spin–orbit coupling and 2.46 eV without.", "The shortest contact between the crystal's layers is Tl–Tl, which may be partly a chemical bond, unlike those in the van der Waals crystals of our tests."]}, "run_times": {"this_property": ["r²SCAN+rVV10 single point, 5 runs (10 atoms): from 5 s (25 k-points, cell with vacuum) to 34 s (100 k-points) on 4 vCPUs, summing to 81 s.", "r²SCAN+rVV10 relaxation in a fixed cell, 3 runs (10 atoms, 25 k-points, cell with vacuum): from 10 s (5 steps) to 21 s (4 steps) on 4 vCPUs (Intel Xeon), summing to 45 s.", "r²SCAN+rVV10 single point with band energies, 2 runs (10 atoms, 25 k-points, bands at 38 k-points, cell with vacuum): 8 to 15 s each on 16 vCPUs.", "r²SCAN+rVV10 single point with band energies, 2 runs (10 atoms, 25 k-points, bands at 8 k-points, cell with vacuum): 17 s each on 4 vCPUs (Intel Xeon).", "HSE06 single point with band energies (10 atoms, 48 k-points, bands at 1 k-point): 29 s on 16 vCPUs (Intel Xeon).", "HSE06 single point (10 atoms, 81 k-points): 14 s on 16 vCPUs (AMD EPYC).", "r²SCAN+rVV10+SOC single point with band energies (10 atoms, 16 k-points, bands at 8 k-points, cell with vacuum): 12 s on 16 vCPUs (AMD EPYC).", "Together these used 31 vCPU-minutes."]}}